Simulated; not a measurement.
{"formula": "MnInF6", "space_group": "P-1", "property": "magnetocrystalline anisotropy and orbital moments", "method": {"name": "r²SCAN with spin–orbit coupling, in the projected form, by second variation", "program": "dft", "known_error": "Our tests hardly cover such a crystal, and so don't give its error. r²SCAN has no unique form for spins that can tilt. On 60 random magnets with small cells, in the DFT code but with older PAW data and coarser k-meshes, the spin–orbit part in its multicollinear form, which we trust less, differed from the projected form's by a median of 21%, and had the other sign for 6. In the projected form, second variation came within 10% of self-consistent runs for 56 of the 58 of those that had both."}, "notes": ["These values belong to the calculated collinear order, which may well not be the real one, and another order would have others.", "The anisotropy field is 2K/M, the magnetic hardness is √(K/μ₀M²), and the bound on the energy product is for a coercivity as large as that field.", "None of the insulators with first-row d³ or high-spin d⁵ ions that we set against measurement had a measured anisotropy over 0.3 meV per magnetic atom. Where the calculated one was larger, PBE and r²SCAN have differed by as much as a factor of two or three.", "The anisotropy is for 0 K, and includes the dipolar energy. We haven't tested the orbital moments against measurements.", "An element's sites are numbered as they come in the structure.", "The remaining notes are on the crystal's structure and ground state.", "In our tests on five chlorides and bromides, the gap in r²SCAN with a U was up to 1.5 eV too narrow. We have tested no fluoride, whose gap may be several eV too narrow.", "r²SCAN+U can choose the wrong magnetic order, or give one to a crystal that really has none."], "caution": "Some of these results are doubtful; see the notes after them.", "structure": {"cell": {"a": 5.09, "b": 5.116, "c": 5.484, "alpha": 89.82, "beta": 62.59, "gamma": 61.94}, "sites": [["Mn", "1a", 0, 0, 0], ["In", "1g", 0, 0.5, 0.5], ["F", "2i", 0.124, 0.1084, 0.2374], ["F", "2i", 0.1342, 0.2331, 0.7654], ["F", "2i", 0.5004, 0.3835, 0.251]], "relaxed_in": "r²SCAN+U (U = 1.7 eV on Mn)", "starting_structure": "a calculated one from the Alexandria database"}, "values": {"anisotropy_constant_MJ_per_m3": 1.13, "anisotropy_energy_meV_per_magnetic_atom": 0.76, "easy_axis": "[1 −0.72 −0.47]", "direction_is_clear_of_the_known_error": null, "anisotropy_field_T": 6.5, "magnetic_hardness_parameter": 2.75, "bound_on_the_energy_product_kJ_per_m3": 37, "spin_magnetisation_T": 0.43, "orbital_moments_μB": {"spins along [1 −0.72 −0.47]": {"Mn": -0.029}, "spins along [0.60 1 −0.11]": {"Mn": -0.006}}}, "ground_state": {"method": "r²SCAN+U", "program": "dft", "energy_above_hull_meV_per_atom": 20, "magnetic_order": "ferromagnetic", "kind_of_order_is_decided_in_this_method": false}, "notes_on_the_results": {"notes": ["These values may be far off, even in sign, since it is an insulator whose Mn has 4 of one spin's d orbitals, and none of the other's, over 80% full.", "Spin–orbit coupling is added to the collinear state by second variation. In r²SCAN the spin moments within atomic spheres are Mn 3.28, F3 0.05 μB. This calculation leaves out the U, so its moments and gap differ from the ground state's. Without spin–orbit coupling, and on a rough k-mesh, the gap is about 0.9 eV.", "The easiest direction comes out as [1 −0.72 −0.47]. Spins along [0.60 1 −0.11] cost 0.76 meV per magnetic atom more, and along [0.03 −0.16 1], the hardest, 0.77. The barrier between the first two is K = 1.13 MJ/m³.", "In meV per magnetic atom, the energy along [0.60 1 −0.11] less that along [1 −0.72 −0.47] is made of +0.76 from spin–orbit coupling in second variation and +0.00 from the dipolar fields between the atoms (without a sample's shape). Half the change in each element's spin–orbit energy is Mn +0.80, In +0.01, F −0.05. That splits what two elements cause together equally between them, and would add up to the first part if second order were exact.", "Orbital moments are means over a site's atoms, projected on orthogonalised (Löwdin) atomic orbitals, in second variation, and positive where parallel to the atom's spin.", "The dipolar part is summed over the spin density of the run without spin–orbit coupling. It leaves out each atom's field on itself, taking an atom to be all the points that lie nearest to it. With touching spheres as the atoms, it would be +0.02 meV per magnetic atom, in place of +0.00.", "In its projected form, r²SCAN sees the spin density only along the direction that is being tested, so a tilt of the spins away from that direction has no exchange field.", "The finest k-mesh has 1,200 points, with a smearing of 0.05 eV. The directions are compared by their free energies at that smearing. The PAW data and the cutoff, of 627 eV, are the defaults of the DFT code.", "The remaining notes are on the crystal's structure and ground state.", "The magnetic order is undecided, since the lowest states are too close to rank with confidence.", "The gap depends on the order: in r²SCAN+U and on the same k-points, another state, with opposed spins and no net moment, has a gap that is 0.25 eV wider."]}, "run_times": {"this_property": ["r²SCAN single point, 2 runs (8 atoms, spin-polarised): 26 s (100 k-points) and 30 s (150 k-points) on 4 vCPUs (Intel Xeon).", "NumPy and SciPy, dipolar sum over the spin density: 6 s on 4 vCPUs (Intel Xeon).", "r²SCAN single point with force-theorem magnetic anisotropy, continued from the converged state (8 atoms, 150 k-points, 1,200-point k-mesh for the non-self-consistent bands, spin-polarised): 4.2 min on 4 vCPUs (Intel Xeon).", "Together these used 21 vCPU-minutes."]}}